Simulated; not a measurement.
{"formula": "Ba2(BO3)Br", "space_group": "P-3m1", "property": "electronic permittivity and Born charges", "method": {"name": "HSE06 perturbation theory, with the ions held, on the structure from r²SCAN", "program": "dft", "known_error": "In our tests of HSE06 on 19 crystals without moments, the electronic permittivity was typically 2% from the measured one, and at worst 35% too low."}, "notes": ["The indices and the reflectance, at normal incidence, hold well below the gap and above the vibrations, and the polarisability is by Clausius and Mossotti's relation. A single permittivity is a mean over directions, and the single index and the reflectance follow from the mean electronic permittivity. The principal indices are listed lowest first, and the birefringence is their spread.", "Tensors have x along a and y in the plane of a and b, and a Born tensor is that of the atom at its site's listed position, with a row for each direction of the field. An element's sites are numbered in the structure's order.", "The structure's stability wasn't tested in HSE06.", "The remaining notes are on the crystal's structure and ground state.", "The gap in r²SCAN is typically 20 to 30% too narrow, by our tests."], "structure": {"cell": {"a": 5.527, "c": 11.089}, "sites": [["Ba", "2d", "1/3", "2/3", 0.0733], ["Ba", "2d", "1/3", "2/3", 0.7019], ["B", "2c", 0, 0, 0.1322], ["O", "6i", 0.1449, 0.8551, 0.8681], ["Br", "2d", "1/3", "2/3", 0.3874]], "relaxed_in": "r²SCAN", "starting_structure": "a calculated one from the Open Quantum Materials Database"}, "values": {"electronic_permittivity": 2.99, "refractive_index": 1.73, "principal_refractive_indices": [1.705, 1.741, 1.741], "birefringence": 0.037, "reflectance_below_the_gap": 0.071, "electronic_polarisability_Å3_per_formula_unit": 14.0, "electronic_permittivity_tensor": [[3.03, 0, 0], [0, 3.03, 0], [0, 0, 2.91]], "born_charges_e": [{"site": "Ba1", "mean": 2.67, "tensor": [[2.84, 0, 0], [0, 2.84, 0], [0, 0, 2.32]]}, {"site": "Ba2", "mean": 2.62, "tensor": [[2.48, 0, 0], [0, 2.48, 0], [0, 0, 2.89]]}, {"site": "B", "mean": 2.14, "tensor": [[3.01, 0, 0], [0, 3.01, 0], [0, 0, 0.4]]}, {"site": "O", "mean": -2.07, "tensor": [[-2.63, 0.4, 0.22], [0.4, -2.16, -0.13], [0.15, -0.09, -1.41]]}, {"site": "Br", "mean": -1.22, "tensor": [[-1.14, 0, 0], [0, -1.14, 0], [0, 0, -1.37]]}]}, "ground_state": {"method": "r²SCAN", "program": "dft", "energy_above_hull_meV_per_atom": 0, "magnetic_order": "none"}, "run_times": {"this_property": ["HSE06 single point (14 atoms, 9 k-points): 7 s on 16 vCPUs (AMD EPYC).", "HSE06 DFPT permittivity and Born charges with their ground state (14 atoms, 9 k-points, further k-points of its own for the field's response): 30 s on 16 vCPUs (AMD EPYC).", "Together these used 9.9 vCPU-minutes."]}}